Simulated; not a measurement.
{"film": "hydrogenated amorphous silicon nitride (SiN:H) with 20% H", "gas": "Xe", "method": "Plane-wave PAW DFT in VASP 6.6.1, at Γ, in fixed periodic cells with one neutral molecule or atom of the gas. The learned potential PET-MAD-S 1.6, with D3, proposed the sites and paths, and chose the optimiser's steps. Any structure here was then relaxed on r²SCAN+rVV10's own forces, with a cutoff of 400 eV and VASP's standard PAW datasets for most non-metals. Those settings also gave the vibrations, and leave multiple bonds such as N₂'s about 1% too long. Energies are single points at those structures, with more accurate datasets and a cutoff of 600 eV, in r²SCAN+rVV10, rev-vdW-DF2, PBE0-D3(BJ) and r²SCAN. The last lacks long-range dispersion, and any of them may prefer another site or path than the first's. Spin is assumed to be absent. Energies have no zero-point or thermal term, unless they say so.", "cells": "The film is modelled by 5 periodic cells, with no surface, which were chosen from 12 for a low energy and a wide gap. Each was built from chosen groups, with no dangling bond, by Wooten, Winer and Weaire's bond switching on our own rough springs, at a chosen 2.5 g/cm³, so its chemistry is assumed, and a deposited film has more defects. The learned potential PET-MAD-S 1.6 then relaxed each, with or without a brief anneal, and kept whichever of 40 or more local disturbances lowered it, and r²SCAN+rVV10 relaxed it to zero stress. Relaxing them left one twofold N, in the fourth. This case tried 5 of them, with their atoms relaxed again in VASP.", "check_against_measurements": "This case has no verdict of its own. r²SCAN+rVV10's medians, with zero-point energy, were compared with measurements by marks that were set beforehand. Plain, melt-quenched amorphous SiO₂ passes, against silica glass. For He, Ne, H₂, O₂, Ar and N₂ the barriers to diffusion are off by 0.11 eV (14%) on average, and the permeabilities, at 200 to 1,000 °C, by a factor of 5. With Kr too, the permeabilities' activation energies are off by 0.16 eV (19%). Ar's barriers are too high, and O₂'s and N₂'s too low. SiO₂ of ordinary density that was built by bond switching is too open: its permeabilities are about 30 times too high, and their activation energies just miss their mark of 25%. A looser set of four barriers to diffusion, whose real films may differ from these cells, is off by 44%, and misses its mark of 35%. He's in amorphous ZrSiO₄ is within 1%, and water's is too low by under 10% in SiO₂ and by about a quarter in porous SiCOH, but H₂'s in hydrogenated carbon is six times too high. Against membranes that probably have pores or defects, with no mark, the activation energies of He and H₂ in SiC:H are six to eight times too high, and in the most methylated SiCOH, He's is about 20% too high and CO₂'s a third of the measured one. So a deposited film may pass a gas far more easily than these cells do.", "known_errors": "These are of the barrier to permeation in r²SCAN+rVV10, with percentages of the values' mean size. A case's cells scatter by 0.42 eV (37%) on average, as a standard deviation, so a median of five is itself rough. In cells of 22 films, nearly all of light elements, eight k-points or single points in a second code (our DFT code) each moved it by under 0.01 eV (under 1%) on average. Relaxing at the final settings moved it by 0.02 eV (1%), mostly through one cell that fell by a fifth. In the learned potential, eight copies of the cell with one molecule lowered it by 0.04 eV (3%) on average, and by up to 0.12 eV, in the 20 that converged. A harder search from another seed gave the same value, to 0.03 eV, in 24 of 28 cells, a lower one in two, a higher one in one, and no path in one. ", "film_alone": {"atoms_in_a_cell": {"Si": 44, "N": 62, "H": 26}, "density_g_per_cm3": 2.52, "median_gap_at_Γ_eV": {"r²SCAN+rVV10": 4.0, "rev-vdW-DF2": 3.49, "PBE0-D3(BJ)": 5.73, "r²SCAN": 4.16}}, "definitions": "A cell's path is the lowest that was found on which the gas can go on without end, in any one direction, through the periodic film. A window is a narrow place between two voids, and a top is a maximum of the energy along a path. The barrier to permeation is the highest top's energy minus the free gas's, and is negative where the whole path lies below that. The barrier to diffusion is that top's energy minus the cell's lowest site's, for a gas that has come to equilibrium among the sites. The gas has to stay whole, with no new covalent bond, though it may bind to a metal's ion, and H₂O, NH₃, HF and H₂ to any cation. Nothing here includes pinholes, cracks, grain boundaries, pores wider than a cell or transport after a reaction, any of which can carry far more in a real film. The potential searched the windows, dropping any hop in which the gas reacts, and it alone shows that a path joins up. DFT converged those of its tops that could be the highest, and their rivals, and then relaxed to both sides of the highest. A ring is a loop of the film's bonds at that top. The gas is followed in straight lines from the top to the minima on both sides, and may cross the smallest ring well before or after the top, which counts only if that ring is still whole. A larger ring is also named if one was found around the gas at the top. A top's lowest vibration is taken for the one along the path, and is left out. The gas's vibrations are harmonic, with the film held. One whose force constant is negative or under 0.05 eV/Å² is listed as soft, and is raised to that wherever it's used. The film's strain energy is that of its atoms as they stand, with the gas taken away, minus the relaxed film's. Two of the film's atoms count as bonded up to 0.33 Å beyond their covalent radii's sum, but not a metal to a metal, Si or Ge, nor two cations that only share an edge. A bond is listed as broken or made only if their distance also changes by more than 0.5 Å.", "cells_with_a_value": 5, "median_barrier_to_permeation_eV": {"r²SCAN+rVV10": 5.93, "rev-vdW-DF2": 5.63, "PBE0-D3(BJ)": 5.4, "r²SCAN": 6.42}, "methods_with_dispersion_agree_on_that": {"on_the_sign": true, "spread_eV": 0.53, "as_a_percent_of_r²SCAN+rVV10's": 9}, "median_barrier_to_diffusion_eV": {"r²SCAN+rVV10": 4.58, "rev-vdW-DF2": 4.2, "PBE0-D3(BJ)": 4.37, "r²SCAN": 4.62}, "r²SCAN+rVV10's_medians_with_the_gas's_zero-point_energy_eV": {"permeation": 5.95, "diffusion": 4.59}, "rough_permeability": {"about": "By transition-state theory at each cell's highest top alone: (kT/h) × (q_top/q_gas) × exp(−E/kT) × L²/(3V) ÷ RT. E is the barrier to permeation with no zero-point energy, L the path's repeat and V the cell's volume. q_top is the partition function of the gas's vibrations there, less the lowest, and q_gas the free ideal gas's in a unit volume, both from the bottoms of their wells. Every method takes r²SCAN+rVV10's vibrations. For a dilute gas, the flux through a film is this times the difference in pressure, divided by the thickness. It leaves out other paths and tops, tunnelling, the film's own motion and any change in the film on heating. It's therefore uncertain by a power of ten at best, and by many where the barrier is high, the film is cold or the cells differ.", "median_log10_of_mol_per_m_s_Pa": {"25 °C": {"r²SCAN+rVV10": -115.3, "rev-vdW-DF2": -110.4, "PBE0-D3(BJ)": -106.5, "r²SCAN": -123.6}, "200 °C": {"r²SCAN+rVV10": -78.2, "rev-vdW-DF2": -75.1, "PBE0-D3(BJ)": -72.6, "r²SCAN": -83.4}, "400 °C": {"r²SCAN+rVV10": -59.3, "rev-vdW-DF2": -57.1, "PBE0-D3(BJ)": -55.4, "r²SCAN": -63.0}}, "r²SCAN+rVV10's_in_each_cell": {"25 °C": [-104.8, -122.2, -115.3, -130.3, -69.3], "200 °C": [-71.5, -82.4, -78.2, -87.5, -49.1], "400 °C": [-54.6, -62.2, -59.3, -65.8, -38.9]}}, "by_cell": {"cell 1": {"search": "The potential tried 71 windows and relaxed 10 hops among 26 sites, in 8,979 force calls. The path repeats after 11.0 Å. DFT was run at 1 of its 7 tops, and at 0 of rival paths.", "highest_top": {"energy_above_the_free_gas_eV": {"r²SCAN+rVV10": 5.3, "rev-vdW-DF2": 5.22, "PBE0-D3(BJ)": 4.73, "r²SCAN": 5.75}, "r²SCAN+rVV10": {"it_is": "a converged saddle", "zero-point_energy_above_the_free_gas's_eV": 0.02, "gas's_wavenumbers_per_cm": [140, 210], "nearest_contacts_Å": "Xe···H 2.46, Xe···H 2.52, Xe···H 2.54, Xe···N 2.60, Xe···H 2.60, Xe···H 2.64", "gas's_Bader_charge": 0.04, "from_its_centre_to_the_untouched_film's_nearest_atom_Å": 1.27, "film's_largest_move_Å": "H 1.33", "film's_strain_energy_eV": 1.99, "film's_bonds_changed": "none", "film's_atoms_within_4_Å_of_that_centre": "H 1.41 0.90 -1.80; H -1.10 1.07 2.01; H -1.57 1.18 -1.62; N 1.85 0.00 -1.83; H -0.94 -1.19 2.11; H 1.87 0.70 1.72; N -2.75 -0.57 0.24; N 1.29 0.63 2.56; Si 0.23 -0.68 2.86; Si -2.63 0.21 -1.34; Si -2.45 0.63 1.65; Si 2.86 -0.70 -0.67; N 2.28 -2.11 0.17; N 3.39 0.54 0.37; Si 1.61 -0.94 -3.19; H -2.02 2.97 -0.99; N -2.57 -0.92 -2.60; N 1.32 -2.04 2.95; N -3.15 2.09 0.99; H 0.69 -3.85 0.77; H 2.71 2.87 -0.56; Si 1.91 -3.33 -1.08"}}, "barrier_to_diffusion_eV": {"r²SCAN+rVV10": 4.34, "rev-vdW-DF2": 4.2, "PBE0-D3(BJ)": 4.01, "r²SCAN": 4.33}, "the_step_across_that_top_in_r²SCAN+rVV10": {"gas's_move_Å": 4.8, "film's_largest_move_Å": 0.7, "smallest_ring_found_that_the_gas_passes_through": "Si₈N₈", "top_above_the_minima_on_its_two_sides,_at_the_relaxations'_settings_eV": [2.56, 4.36]}}, "cell 2": {"search": "The potential tried 71 windows and relaxed 51 hops among 36 sites, in 21,188 force calls. The path repeats after 15.5 Å. DFT was run at 2 of its 7 tops, and at 1 of rival paths.", "highest_top": {"energy_above_the_free_gas_eV": {"r²SCAN+rVV10": 6.35, "rev-vdW-DF2": 6.17, "PBE0-D3(BJ)": 5.83, "r²SCAN": 6.82}, "r²SCAN+rVV10": {"it_is": "a converged saddle", "zero-point_energy_above_the_free_gas's_eV": 0.02, "gas's_wavenumbers_per_cm": [140, 210], "nearest_contacts_Å": "Xe···H 2.28, Xe···H 2.44, Xe···N 2.66, Xe···N 2.68, Xe···H 2.74, Xe···H 2.76", "gas's_Bader_charge": 0.05, "from_its_centre_to_the_untouched_film's_nearest_atom_Å": 1.38, "film's_largest_move_Å": "H 2.50", "film's_strain_energy_eV": 3.25, "film's_bonds_changed": {"made": {"Si–N": 1}}, "film's_atoms_within_4_Å_of_that_centre": "H 1.89 1.28 0.11; H -0.14 -2.23 -0.98; N 1.59 2.01 0.75; N -0.99 -2.44 -0.48; H 0.47 0.67 -2.61; H -2.62 -0.06 -0.86; N 1.16 -2.29 1.26; N -2.30 0.46 -1.67; N -0.36 2.78 -1.16; Si 0.29 3.07 0.38; Si -1.97 2.07 -1.23; Si -0.48 -2.86 1.15; N -2.56 1.89 0.52; N -1.19 0.44 3.02; Si -1.80 1.82 2.08; N 2.90 0.06 2.12; N 0.33 1.42 -3.29; Si 2.22 -1.55 2.47; Si 2.34 1.71 2.24; N -0.62 3.12 1.87; Si 2.11 -3.04 -0.01; Si -0.64 -1.15 3.55; N -1.38 -2.42 2.57; N 3.14 -2.00 -0.90; H 1.23 -3.56 -1.09; Si -2.07 -2.98 -1.66"}}, "barrier_to_diffusion_eV": {"r²SCAN+rVV10": 5.58, "rev-vdW-DF2": 5.33, "PBE0-D3(BJ)": 5.26, "r²SCAN": 5.58}, "the_step_across_that_top_in_r²SCAN+rVV10": {"gas's_move_Å": 3.8, "film's_largest_move_Å": 3.0, "smallest_ring_found_that_the_gas_passes_through": "Si₇N₇", "top_above_the_minima_on_its_two_sides,_at_the_relaxations'_settings_eV": [4.99, 0.31]}}, "cell 3": {"search": "The potential tried 71 windows and relaxed 7 hops among 31 sites, in 9,749 force calls. The path repeats after 11.1 Å. DFT was run at 1 of its 3 tops, and at 1 of rival paths.", "highest_top": {"energy_above_the_free_gas_eV": {"r²SCAN+rVV10": 5.93, "rev-vdW-DF2": 5.63, "PBE0-D3(BJ)": 5.4, "r²SCAN": 6.42}, "r²SCAN+rVV10": {"it_is": "a converged saddle", "zero-point_energy_above_the_free_gas's_eV": 0.02, "gas's_wavenumbers_per_cm": [150, 210], "nearest_contacts_Å": "Xe···H 2.51, Xe···H 2.55, Xe···Si 2.63, Xe···N 2.75, Xe···N 2.75, Xe···N 2.80", "gas's_Bader_charge": 0.03, "from_its_centre_to_the_untouched_film's_nearest_atom_Å": 1.71, "film's_largest_move_Å": "H 1.37", "film's_strain_energy_eV": 2.57, "film's_bonds_changed": {"made": {"Si–N": 1}}, "film's_atoms_within_4_Å_of_that_centre": "H -1.89 1.21 1.12; H -1.42 -0.86 1.93; Si 2.44 0.96 -0.21; N -2.23 1.59 0.25; N 2.35 0.16 1.43; N -2.61 -0.87 -0.51; N 2.17 0.17 -1.79; H 2.31 -0.87 1.40; Si 1.12 -1.26 -2.33; N -0.33 -2.26 -1.84; H -0.05 -2.86 -1.05; N 0.53 2.02 2.22; Si -2.72 -1.03 1.24; Si -3.00 0.73 -1.03; N 1.92 2.68 -0.10; Si -2.08 -1.88 -1.85; Si 1.64 0.89 2.92; Si 0.77 3.34 1.09; N -2.25 1.45 -2.46; H -1.60 0.73 3.19; H -0.65 -2.23 2.82; N 0.31 -0.35 -3.66; Si -1.27 0.46 -3.52; H -0.11 2.35 2.94; Si -2.23 3.25 0.23"}}, "barrier_to_diffusion_eV": {"r²SCAN+rVV10": 4.58, "rev-vdW-DF2": 4.19, "PBE0-D3(BJ)": 4.37, "r²SCAN": 4.62}, "the_step_across_that_top_in_r²SCAN+rVV10": {"gas's_move_Å": 6.0, "film's_largest_move_Å": 1.3, "smallest_ring_found_that_the_gas_passes_through": "Si₆N₆", "larger_ring_found_around_the_gas_at_the_top": "Si₇N₇", "top_above_the_minima_on_its_two_sides,_at_the_relaxations'_settings_eV": [2.52, 3.09]}}, "cell 4": {"search": "The potential tried 71 windows and relaxed 13 hops among 24 sites, in 12,853 force calls. The path repeats after 15.7 Å. DFT was run at 1 of its 5 tops, and at 0 of rival paths.", "highest_top": {"energy_above_the_free_gas_eV": {"r²SCAN+rVV10": 6.82, "rev-vdW-DF2": 6.71, "PBE0-D3(BJ)": 6.29, "r²SCAN": 7.26}, "r²SCAN+rVV10": {"it_is": "a converged saddle", "zero-point_energy_above_the_free_gas's_eV": 0.02, "gas's_wavenumbers_per_cm": [160, 220], "nearest_contacts_Å": "Xe···H 2.36, Xe···Si 2.41, Xe···N 2.71, Xe···N 2.78, Xe···N 2.86, Xe···H 2.86", "gas's_Bader_charge": 0.02, "from_its_centre_to_the_untouched_film's_nearest_atom_Å": 0.79, "film's_largest_move_Å": "H 1.67", "film's_strain_energy_eV": 3.57, "film's_bonds_changed": {"made": {"Si–H": 1}}, "film's_atoms_within_4_Å_of_that_centre": "H 1.74 -0.89 1.32; Si 2.11 -1.15 -0.20; N -2.69 0.35 -0.12; N -0.82 1.66 2.07; N -0.97 -0.14 -2.69; H 1.33 2.11 -1.41; Si -2.26 0.66 1.68; N 2.00 -0.85 -2.01; Si 0.76 0.23 -2.88; Si -2.31 0.67 -1.87; N 0.91 1.90 -2.31; N -1.88 -0.89 2.34; Si 0.66 1.11 3.07; N 1.85 -2.78 0.13; H -1.31 3.15 -0.62; N 2.33 1.04 2.39; N 3.56 -0.43 0.27; N -1.91 2.37 -1.97; Si -0.60 -1.70 3.19; N 0.19 -2.95 2.25; N -0.67 3.71 -0.06; H -1.34 -0.71 -3.45; Si -0.85 3.37 1.59; Si 3.29 -0.47 2.00; N 0.27 -0.40 3.90"}}, "barrier_to_diffusion_eV": {"r²SCAN+rVV10": 7.31, "rev-vdW-DF2": 7.19, "PBE0-D3(BJ)": 6.87, "r²SCAN": 7.36}, "the_step_across_that_top_in_r²SCAN+rVV10": {"gas's_move_Å": 7.4, "film's_largest_move_Å": 1.7, "smallest_ring_found_that_the_gas_passes_through": "Si₆N₅H", "top_above_the_minima_on_its_two_sides,_at_the_relaxations'_settings_eV": [2.41, 5.4]}}, "cell 5": {"search": "The potential tried 71 windows and relaxed 11 hops among 22 sites, in 10,231 force calls. The path repeats after 11.3 Å. DFT was run at 2 of its 5 tops, and at 2 of rival paths.", "highest_top": {"energy_above_the_free_gas_eV": {"r²SCAN+rVV10": 3.21, "rev-vdW-DF2": 3.33, "PBE0-D3(BJ)": 2.77, "r²SCAN": 3.62}, "r²SCAN+rVV10": {"it_is": "a converged saddle", "zero-point_energy_above_the_free_gas's_eV": 0.02, "gas's_wavenumbers_per_cm": [130, 160], "nearest_contacts_Å": "Xe···H 2.42, Xe···H 2.50, Xe···H 2.63, Xe···H 2.70, Xe···H 2.72, Xe···N 2.79", "gas's_Bader_charge": 0.04, "from_its_centre_to_the_untouched_film's_nearest_atom_Å": 1.68, "film's_largest_move_Å": "H 1.13", "film's_strain_energy_eV": 1.48, "film's_bonds_changed": "none", "film's_atoms_within_4_Å_of_that_centre": "H -2.03 1.14 0.66; H 1.41 1.71 1.16; H 2.15 -1.52 0.06; H 0.36 2.65 -0.30; H -1.45 -1.89 -1.30; N -0.56 -2.09 -1.75; N 2.22 -1.44 1.07; Si -1.79 2.45 0.07; N -0.25 3.00 0.45; H 1.37 1.65 -2.23; N 2.17 1.42 1.76; Si 3.05 0.00 1.40; H 2.60 2.18 -0.62; N -2.02 2.26 -1.68; Si -0.30 -1.20 -3.27; Si 0.17 -3.51 -1.01; N 0.89 2.45 -2.64; H 1.17 -1.02 -3.40; N -1.00 0.45 -3.62; H -2.84 -2.24 1.14; Si -0.75 2.20 -3.08; Si 1.98 -3.04 1.65"}}, "barrier_to_diffusion_eV": {"r²SCAN+rVV10": 3.71, "rev-vdW-DF2": 3.81, "PBE0-D3(BJ)": 3.35, "r²SCAN": 3.72}, "the_step_across_that_top_in_r²SCAN+rVV10": {"gas's_move_Å": 5.0, "film's_largest_move_Å": 0.8, "smallest_ring_found_that_the_gas_passes_through": "Si₉N₉", "top_above_the_minima_on_its_two_sides,_at_the_relaxations'_settings_eV": [3.73, 0.27]}}}, "notes_on_the_results": {"doubts": ["At cell 2's lowest site, the film has settled 0.09 eV below its first form, even with the gas taken out, so that energy counts from the settled film."]}, "run_times": ["r²SCAN+rVV10 relaxation and vibrations of the free gas, in VASP (1 atoms): 48 s on 16 vCPUs (AMD EPYC).", "single points in r²SCAN+rVV10, then rev-vdW-DF2, then r²SCAN, then PBE0-D3(BJ), in VASP, 17 runs (1 to 133 atoms): 169 to 2,034 s each on 16 vCPUs (AMD EPYC, Intel Xeon).", "r²SCAN+rVV10 relaxation of the film alone, in VASP, 11 runs (132 atoms): 137 to 972 s each on 16 vCPUs (AMD EPYC, Intel Xeon).", "the search for sites and paths with the learned potential PET-MAD-S 1.6, 5 runs (133 atoms): 1,050 to 4,816 s each on 16 vCPUs (AMD EPYC, Intel Xeon).", "r²SCAN+rVV10 relaxation of the gas at a site, in VASP, 10 runs (133 atoms): 172 to 1,316 s each on 16 vCPUs (AMD EPYC, Intel Xeon).", "r²SCAN+rVV10 search for the saddle at a top, in VASP, 11 runs (133 atoms): 336 to 686 s each on 16 vCPUs (AMD EPYC, Intel Xeon).", "r²SCAN+rVV10 relaxations from both sides of the highest top, in VASP, 5 runs (133 atoms): 1,075 to 2,474 s each on 16 vCPUs (AMD EPYC, Intel Xeon).", "single points in r²SCAN+rVV10, in VASP, 10 runs (132 atoms): 207 to 387 s each on 16 vCPUs (AMD EPYC, Intel Xeon).", "r²SCAN+rVV10 vibrations of the gas in the held film, in VASP, 10 runs (133 atoms): 322 to 489 s each on 16 vCPUs (AMD EPYC, Intel Xeon)."]}